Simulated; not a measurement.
{"formula": "SrPaUS6", "space_group": "P-31c", "property": "refractive index and optical absorption", "method": {"name": "r²SCAN+rVV10 by independent particles, moved to HSE06's gap, without excitons, local fields, phonons or spin–orbit coupling", "program": "dft", "known_error": "We have no test on magnets, and in our tests on 54 other crystals with direct gaps over 1.2 eV, it missed the refractive index measured below the gap by 3% on average."}, "notes": ["Spin–orbit coupling, which is left out, splits a partly filled f shell, and may change the gap and this spectrum markedly.", "The onsets share the error of HSE06's gap. We have no test on such magnets, and in our tests on four magnetic dioxides of actinides HSE06 missed the measured gap by 0.3 eV on average.", "Coordinates of k are in the reciprocal axes of the conventional cell.", "The remaining notes are on the crystal's structure and ground state.", "Few compounds of Pa have been made, so a missing competing phase is likelier than usual.", "A partly filled 5f shell has several states in r²SCAN, and a calculation can end in one that is up to 0.1 eV per atom above the lowest, with another gap and another ranking of the magnetic orders.", "The ground state's moments on uranium are the spins alone, without the orbital moments that spin–orbit coupling brings. The real moments on uranium, and their order, may be quite different, or they may vanish.", "r²SCAN puts the filled 5f levels of uranium too high and the empty ones too low, so the real gap may be much wider than r²SCAN's.", "With spin–orbit coupling a gap in r²SCAN+rVV10 is usually too narrow, so it needn't be nearer the real one than the gap without.", "r²SCAN+rVV10 can choose the wrong magnetic order, or give one to a crystal that really has none."], "caution": "The crystal's structure or ground state is in some doubt; see the notes after the results.", "values": {"refractive_index_at_long_wavelengths": 2.37, "electronic_permittivity": 5.6, "refractive_index_at_589_nm": 2.53, "refractive_index_at_589_nm_by_polarisation": {"across c": 2.62, "along c": 2.34}, "birefringence_at_long_wavelengths": 0.212, "birefringence_at_589_nm": 0.277, "abbe_number": null, "onset_of_direct_absorption_at_1_per_μm_eV": 3.0, "onset_above_band_gap_eV": 0.56, "onset_of_direct_absorption_at_10_per_μm_eV": 3.37, "direct_absorption_at_589_nm_per_μm": 0, "efficiency_of_an_ideal_solar_cell_0.5_μm_thick_by_direct_absorption_percent": 5.5}, "structure": {"cell": {"a": 6.921, "c": 12.209}, "sites": [["Sr", "2b", 0, 0, 0], ["Pa", "2c", "1/3", "2/3", 0.25], ["U", "2d", "2/3", "1/3", 0.25], ["S", "12i", 0.0028, 0.3704, 0.6319]], "relaxed_in": "r²SCAN+rVV10", "starting_structure": "a calculated one from the Alexandria database"}, "ground_state": {"method": "r²SCAN+rVV10", "program": "dft", "energy_above_hull_meV_per_atom": 45, "magnetic_order": "ferromagnetic", "kind_of_order_is_decided_in_this_method": false}, "notes_on_the_results": {"notes": ["Every transition is moved up by 1.28 eV, which makes the least direct gap 2.45 eV, as in HSE06. That is also its band gap, to within 0.02 eV.", "The transition across r²SCAN+rVV10's least direct gap, at a point near k = (0.11, 0.06, 0), is forbidden or nearly so: its Kane energy 2|p|²/m is under 0.01 eV. The first transition at that point whose mean Kane energy is 1 eV or more lies 1.60 eV higher.", "Direct absorption that is under 1 per μm, but can still matter in a thick piece, begins at the least direct gap of 2.45 eV.", "The polarisations' onsets lie close together: their spread, from where one reaches 1 per μm to where all do, is 0.04 eV.", "Up to 9 eV, the mean ε₂, smoothed by 0.1 eV, has peaks of 6.3 at 3.9 eV, 6.4 at 6.2 eV and 5.9 at 7.0 eV.", "The mean index rises by 0.1488 from 656 to 486 nm, for an Abbe number of 10.3, which doesn't count, since the crystal absorbs at or near those wavelengths.", "Sunlight (AM1.5G) offers 7.1 mA/cm² above the band gap of 2.43 eV, of which a film 500 nm thick on a mirror, with no reflection at its front, absorbs 2.8. With only the radiative loss of a perfect absorber with that gap, a film's efficiency would be 5.5%. That is as uncertain as the absorption near the edge.", "The shift exceeds the gap that it corrects, so the strength of the absorption near the edge is uncertain. Where that absorption is strong, the index is uncertain too, even at long wavelengths. In a magnet one shift for all transitions is crude, and those within an ion's own shell, which colour many such crystals, are missing. With Pa and uranium, spin–orbit coupling could lower the edge by anything from almost nothing to about 1.2 eV, and no value from this spectrum is corrected for that. If p, d or f levels of Pa and uranium form a band edge, spin–orbit coupling mixes them, which can brighten a weak or forbidden transition, though not one that parity forbids. r²SCAN+rVV10 misplaces the f levels of Pa and uranium, so the transitions from or to them are unreliable.", "The remaining notes are on the crystal's structure and ground state.", "The magnetic order is undecided, since the lowest states are too close to rank with confidence."]}, "run_times": {"this_property": ["HSE06 single point with band energies (18 atoms, 18 k-points, bands at 5 k-points, spin-polarised): 7.5 min on 16 vCPUs (Intel Xeon).", "HSE06 single point with band energies (18 atoms, 18 k-points, bands at 5 k-points, spin-polarised): 3.8 min on 32 vCPUs (Intel Xeon).", "PBEsol+U single point, 2 runs (18 atoms, 12 k-points, spin-polarised): 37 to 56 s each on 4 vCPUs (Intel Xeon).", "PBEsol+U search for the lowest filling of the orbitals (18 atoms, 12 k-points, spin-polarised, light settings): 36 s on 4 vCPUs (Intel Xeon).", "r²SCAN+rVV10 single point with independent-particle optics, 2 runs (18 atoms, 75 k-points, spin-polarised): 49 s (1 k-point for the optics, 86 empty bands) and 18 min (148 empty bands, k·p interpolation between the k-points) on 16 vCPUs (Intel Xeon).", "Together these used 9.2 vCPU-hours."]}}